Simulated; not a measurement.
{"formula": "CaMgAuIn", "space_group": "Cmc2_1", "property": "orbital make-up of the electronic states", "method": {"name": "r²SCAN, with Löwdin's projections of the states", "program": "our DFT code", "known_error": "In our tests on 61 crystals, our DFT code and VASP agreed within 0.05 eV on a centre and 1 point on a share nine times in ten, but another choice of orbitals often changes a share by 10 to 60% of itself, and typically moves a centre by 0.1 eV, or by 0.3 for an early metal's d and 0.7 for a metal's p."}, "notes": ["Our DFT code projects the states on free atoms' orbitals, made orthogonal by Löwdin's method, and our own script averages over energy, so counts and shares are approximate.", "A shell's centre is the mean energy of the middle 80% of its filled states, over all its element's atoms, and its marks are the means around their 10% and 90% points. Its count includes its share of the bonds, so a formally empty shell has one too.", "Energies are from the Fermi level, and states are counted down to −12 eV, or −17 for In 5s and In 5p. A shell may have gaps between its marks, so its centre is a mean and needn't be a level. Weight in a distant band can pull a mark far out, and the centre too.", "Densities of states are of both spins, and are converged to about 5%, except beside narrow peaks and in dips. Those at the Fermi level are averaged over about 0.1 eV, so beside a steep edge they take in its tail.", "The rest of the states lies in shells that aren't named, such as most elements' outer s, or in no orbital, as between the atoms. Most metals' empty p shells aren't projected on, so their neighbours' counts and shares take in part of that weight.", "The empty d shell of Ca is projected on for the shares, and not for the counts.", "The d shell of Ca is wide enough to take in part of the neighbours' states, so its weight at the Fermi level can be too high.", "These states are calculated without spin–orbit coupling, which would split Au 5d and In 5p."], "structure": {"cell": {"a": 4.483, "b": 10.452, "c": 7.999}, "sites": [["Ca", "4a", 0, 0.0626, 0], ["Mg", "4a", 0, 0.3451, 0.196], ["Au", "4a", 0, 0.2248, 0.5052], ["In", "4a", 0, 0.3629, 0.8067]], "relaxed_in": "r²SCAN", "starting_structure": "a calculated one from the Open Quantum Materials Database"}, "values": {"filled_shells": {"Au 5d": {"electrons_per_atom": 9.7, "centre_eV": -5.14, "lower_mark_eV": -5.6, "upper_mark_eV": -4.5}, "In 5s": {"electrons_per_atom": 1.6, "centre_eV": -5.64, "lower_mark_eV": -7.8, "upper_mark_eV": -2.0}, "In 5p": {"electrons_per_atom": 3.2, "centre_eV": -2.24, "lower_mark_eV": -5.5, "upper_mark_eV": -0.4}}, "states_at_the_fermi_level_per_eV_per_atom": 0.41, "mean_states_per_eV_per_atom_in_ranges_from_the_fermi_level": {"−1.5 to 0 eV": 0.42, "−0.3 to 0 eV": 0.44, "0 to 0.3 eV": 0.37, "0 to 1.5 eV": 0.32}, "shares_at_the_fermi_level_percent": {"In 5p": 37, "Ca 3d": 23, "Au 5d": 3, "In 5s": 2, "the rest": 34}, "states_at_the_fermi_level_per_eV_per_atom_of_its_element": {"Ca 3d": 0.38, "Au 5d": 0.053, "In 5s": 0.032, "In 5p": 0.6}}, "ground_state": {"method": "r²SCAN", "program": "our DFT code", "energy_above_hull_meV_per_atom": 4, "magnetic_order": "none"}, "notes_on_the_results": {"notes": ["Within 1.5 eV of the Fermi level the density of states, per eV and atom and averaged over about 0.1 eV, is highest (0.55) at −0.95 eV. It stays above half of that from −1.43 to +0.93 eV. Within 1.5 eV of the Fermi level it is lowest (0.17) at +1.30 eV."]}, "run_times": {"this_property": ["Our DFT code, r²SCAN single point with density of states, 2 runs (8 atoms, 405 k-points, 2,304-point k-mesh for the density of states): 46 to 47 s each on 16 vCPUs (AMD EPYC).", "Of these, the runs added for the analysis of the shells (methods run: r²SCAN) used 12 vCPU-minutes.", "Of these, the runs added for the analysis of the Fermi level (methods run: r²SCAN) used 13 vCPU-minutes.", "A calculation may also rest on runs that weren't added for it."]}}